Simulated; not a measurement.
{"formula": "Ba2MgRh4Sn3", "space_group": "P-4m2", "property": "optical response and colour of a metal", "method": {"name": "r²SCAN", "program": "dft", "known_error": "In our tests on 21 metals, its reflectance near 633 nm missed the measured one by 4 percentage points in the median, but by 19 to 28 in copper, TiN and AuAl₂, and in an earlier test by 38 in VN."}, "notes": ["The spectrum is that of independent particles, without local fields or spin–orbit coupling. The free electrons' damping isn't calculated, but taken as 0.1 eV. The transitions between bands are smeared by 0.1 eV, and their lifetimes, which would smooth peaks and dips, are left out.", "A reflectance is a flat surface's at normal incidence, and the colour is that of its mirror reflection in daylight. They and ε are means over polarisations. The film is free-standing and has that mean ε, and the sunlight is AM1.5G. The sphere is far smaller than the wavelength, and a value for a range is a mean over photon energy. The dip is the lowest clear local minimum from 390 to 750 nm, and its place is only rough.", "The lowest plasmon is taken as the first energy at which ε₁ rises through zero with an ε₂ under 2, or under 5 if that zero is sharp. The strongest peak of energy loss can lie far higher. Over 8 eV ε₁ often grazes zero, so the plasmon can be many eV wide, and another zero could have counted. Its energy hasn't been tested against measurement."], "structure": {"cell": {"a": 4.524, "c": 11.216}, "sites": [["Ba", "2g", 0, 0.5, 0.2515], ["Mg", "1a", 0, 0, 0], ["Rh", "1c", 0.5, 0.5, 0.5], ["Rh", "1d", 0, 0, 0.5], ["Rh", "2g", 0, 0.5, 0.8685], ["Sn", "1b", 0.5, 0.5, 0], ["Sn", "2g", 0, 0.5, 0.6212]], "relaxed_in": "r²SCAN", "starting_structure": "a calculated one from the Alexandria database"}, "values": {"unscreened_plasma_energy_of_free_electrons_eV": 3.44, "least_unscreened_plasma_energy_over_polarisations_eV": 3.18, "polarisation_of_plasmon_and_onset": "across c", "lowest_plasmon_eV": 11.53, "interband_onset_eV": null, "reflectance_percent": {"450 nm": 51, "550 nm": 54, "633 nm": 51, "650 nm": 52}, "permittivity_at_633_nm": {"ε1": -1.0, "ε2": 15}, "dip_in_reflectance": {"wavelength_nm": 610, "reflectance_percent": 50}, "interband_ε2": {"0.5 eV": 60, "0.75 eV": 49, "1 eV": 31, "1.25 eV": 23, "1.5 eV": 18, "2 eV": 15, "3 eV": 8.2, "5 eV": 3.9}, "plasmonic_quality_−ε1/ε2_at_633_nm": 0.07, "colour_CIELAB": {"L*": 78, "a*": -6, "b*": 1, "C*": 6}, "sunlight_absorbed_by_an_opaque_piece_percent": 42, "daylight_through_a_10_nm_film_percent": 27, "width_of_hyperbolic_range_eV": 0.0, "absorption_of_a_small_sphere_in_water_um2_per_um3": {"400 to 700 nm": 23, "700 to 1350 nm": 6.5}, "mean_interband_ε2_from_800_to_2500_nm": 34}, "ground_state": {"method": "r²SCAN", "program": "dft", "energy_above_hull_meV_per_atom": 61, "magnetic_order": "none"}, "notes_on_the_results": {"notes": ["The free electrons' plasma energy is 3.44 eV (3.6 across c and 3.2 along c). The plasmon is given for light polarised across c, where the crystal conducts best. That polarisation's ε₁ first rises through zero at 1.24 eV, but with an ε₂ of 24 that is too damped to count as a plasmon. The lowest zero that is sharp, or has little loss, is the plasmon at 11.53 eV.", "For light polarised across c, the ε₂ of the transitions between bands is already over 1 at 0.3 eV, the lowest energy that is looked at, so no onset is given. A clear window, in which it stays under 1 just above the plasmon, is looked for only where the plasmon lies under 5 eV.", "Between 0.5 and 5 eV, a small sphere of it in water absorbs with its most prominent peak at 4.64 eV, where its cross-section for each volume is 72 μm² per μm³ and ε is −0.30 + 3.5i for the polarisation that absorbs most. The sphere's plasmon needs ε₁ near −3.5 and a small ε₂.", "From 3.18 eV to 4.51 eV, ε₁ is negative for one polarisation and positive for another, and that is the widest of several such stretches. But to count as hyperbolic it has to be larger in size than ε₂ in both, and no such range is 0.05 eV wide. Within that stretch it comes nearest at 3.96 eV, where ε is −1.3 + 4.8i across c and 1.6 + 6.5i along c."]}, "run_times": {"this_property": ["r²SCAN single point with independent-particle optics (10 atoms, 256 k-points, 128-point k-mesh for the optics, 169 bands, k·p interpolation between the k-points): 2.3 min on 4 vCPUs (AMD EPYC)."]}}